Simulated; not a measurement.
{"formula": "Li8NpO6", "space_group": "R-3", "property": "electric field gradients and quadrupole couplings", "method": {"name": "r²SCAN+U (U = 1 eV on Np)", "program": "dft", "known_error": "In our tests on 74 crystals, none a known magnet or with a U, 83 quadrupole couplings lay typically 10% from the measured ones, but small ones can be far off, and in four salts with nearly degenerate d orbitals Fe's Mössbauer splittings were mostly 1.6 to 3 times too large."}, "notes": ["The gradients are for atoms at rest. Vzz is the tensor's principal value of largest size. A coupling is the size of eQVzz/h, for the isotope's tabulated quadrupole moment Q (Stone, IAEA, INDC(NDS)-0833, 2021). A site's number counts its element's sites in the structure's order.", "Spin–orbit coupling is left out, which can move the gradients at and beside Np. In our tests it moved some heavy elements' by next to nothing, and Bi's in Bi₂Se₃ by over half.", "The gradients are those of the magnetic state, whose order, uneven filling of the orbitals or slight distortion can give a site a gradient or an asymmetry that the structure's symmetry forbids. Where it makes a site's atoms differ, the largest is given. An NQR line leaves out the hyperfine field of that order, which would split it.", "The remaining notes are on the crystal's structure and ground state.", "The ground state's moments on neptunium are the spins alone, without the orbital moments that spin–orbit coupling brings. The real moments on neptunium, and their order, may be quite different, or they may vanish.", "r²SCAN+U can choose the wrong magnetic order, or give one to a crystal that really has none."], "caution": "The crystal's structure or ground state is in some doubt; see the notes after the results.", "values": {"sites": {"Li1": {"Vzz_1e21_V_per_m2": 0.089, "asymmetry": 0.0, "Vzz_axis": "along c", "isotope": "7Li", "quadrupole_coupling_size_MHz": 0.086, "highest_NQR_line_MHz": 0.043}, "Li2": {"Vzz_1e21_V_per_m2": -0.132, "asymmetry": 0.6, "Vzz_axis": "towards a neighbouring O", "isotope": "7Li", "quadrupole_coupling_size_MHz": 0.128, "highest_NQR_line_MHz": 0.068}, "Np": {"Vzz_1e21_V_per_m2": null}, "O": {"Vzz_1e21_V_per_m2": -1.32, "asymmetry": 0.44, "isotope": "17O", "quadrupole_coupling_size_MHz": 0.814, "highest_NQR_line_MHz": 0.236}}}, "structure": {"cell": {"a": 5.589, "c": 16.065}, "sites": [["Li", "6c", 0, 0, 0.3583], ["Li", "18f", 0.0236, 0.3778, 0.8757], ["Np", "3a", 0, 0, 0], ["O", "18f", 0.0062, 0.3567, 0.7525]], "relaxed_in": "r²SCAN+U (U = 1 eV on Np)", "starting_structure": "a calculated one from the Open Quantum Materials Database"}, "ground_state": {"method": "r²SCAN+U", "program": "dft", "energy_above_hull_meV_per_atom": 11, "magnetic_order": "ferromagnetic", "kind_of_order_is_decided_in_this_method": false}, "notes_on_the_results": {"notes": ["In 10²¹ V/m², Vzz comes out as −27.5 (asymmetry 0.00) at Np. That isn't given as a value, since the f shell may be partly filled, and this calculation can't be relied on for which of its orbitals are filled.", "The remaining notes are on the crystal's structure and ground state.", "The magnetic order is undecided, since the lowest states are too close to rank with confidence.", "The electrons with a U may settle in several states, and this is the lowest that a search found in this cell."]}, "run_times": {"this_property": ["r²SCAN+U single point with electric field gradients (15 atoms, 392 k-points, spin-polarised): 19 s on 16 vCPUs (Intel Xeon)."]}}